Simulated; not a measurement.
{"formula": "MgNiAl5", "space_group": "P4/mmm", "property": "electric field gradients and quadrupole couplings", "method": {"name": "r²SCAN", "program": "our DFT code", "known_error": "In our tests on 74 crystals, 83 quadrupole couplings of various elements lay typically 10% from the measured ones, and within 25% four times in five, though small ones can be far off."}, "notes": ["The gradients are for atoms at rest. Vzz is the tensor's principal value of largest size. A coupling is the size of eQVzz/h, for the isotope's tabulated quadrupole moment Q (Stone, IAEA, INDC(NDS)-0833, 2021). A site's number counts its element's sites in the structure's order.", "The gradient at Ni is less sure than the known error says. In our repeats of gradients over 0.3 × 10²¹ V/m² that passed our other checks, our DFT code's and VASP's sizes differed by over a quarter at 17 of 48 sites of Ni and 12 of 44 of Ir, against 4% of all others."], "caution": "Some of these results are doubtful; see the notes after them.", "values": {"sites": {"Mg": {"Vzz_1e21_V_per_m2": 0.48, "asymmetry": 0.0, "isotope": "25Mg", "quadrupole_coupling_size_MHz": 2.33, "highest_NQR_line_MHz": 0.699}, "Ni": {"Vzz_1e21_V_per_m2": 0.76, "asymmetry": 0.0, "isotope": "61Ni", "quadrupole_coupling_size_MHz": 2.98, "highest_NQR_line_MHz": 1.49}, "Al1": {"Vzz_1e21_V_per_m2": 0.02}, "Al2": {"Vzz_1e21_V_per_m2": 2.7, "asymmetry": 0.65, "Vzz_axis": "at right angles to c", "isotope": "27Al", "quadrupole_coupling_size_MHz": 9.58, "highest_NQR_line_MHz": 2.69}}}, "structure": {"cell": {"a": 4.107, "c": 6.683}, "sites": [["Mg", "1a", 0, 0, 0], ["Ni", "1b", 0, 0, 0.5], ["Al", "1c", 0.5, 0.5, 0], ["Al", "4i", 0, 0.5, 0.3004]], "relaxed_in": "r²SCAN", "starting_structure": "a calculated one from the Alexandria database"}, "ground_state": {"method": "r²SCAN", "program": "our DFT code", "energy_above_hull_meV_per_atom": 37, "magnetic_order": "none"}, "notes_on_the_results": {"notes": ["At Al1, a coarser mesh of k-points changes the gradient by 70%.", "By Löwdin's projections, Al1's p orbital along the axis of Vzz holds 0.77 electrons, and the two across it 0.89 each on average; Al2's p orbital along the axis of Vzz holds 0.62 electrons, and the two across it 0.84 each on average. These counts move charge from anions to cations, so they compare only between sites with like neighbours, and to about 0.03 electron. In our tests such counts followed large changes of a gradient, but not always those of about 10%.", "At Mg and Ni, a coarser mesh of k-points may change the gradient by up to a quarter, or by 0.04 × 10²¹ V/m² where it is small.", "At Al1 the asymmetry comes out as 0.00, with Vzz along c, and 27Al's coupling and highest NQR line as 0.073 and 0.022 MHz. Only Vzz is given as a value, and it shows only that the gradient is near zero, since in a metal so small a one may be mostly the k-mesh's noise."]}, "run_times": {"this_property": ["Our DFT code, r²SCAN single point with electric field gradients (7 atoms, 3,468 k-points): 5 s on 16 vCPUs (AMD EPYC).", "Our DFT code, r²SCAN single point with electric field gradients (7 atoms, 1,620 k-points): 14 s on 4 vCPUs (AMD EPYC).", "Our DFT code, r²SCAN single point (7 atoms, 720 k-points): 11 s on 4 vCPUs (AMD EPYC).", "Together these used 3.0 vCPU-minutes."]}}